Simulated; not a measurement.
{"formula": "MgAg4Bi", "space_group": "F-43m", "property": "Bader charges", "method": {"name": "r²SCAN, with Bader's analysis of the density", "program": "our DFT code", "known_error": "In our tests on over 100 crystals, our DFT code's and VASP's mean charges of an element differed by 0.01 e in the median, and by about 0.3 e at most, in perchlorates, where our DFT code's match a calculation with all the electrons."}, "notes": ["A Bader charge is not an oxidation state: in a salt it's usually smaller, and in an alloy it also counts how the atoms share the space.", "Our own script averages the atoms' charges, and gives any maximum of the density on a bond between two like atoms of a non-metal or metalloid to those atoms.", "Electrons between the atoms, as in an electride, count as an atom's unless the density has a maximum there.", "The values leave out spin–orbit coupling."], "structure": {"cell": {"a": 7.886}, "sites": [["Mg", "4a", 0, 0, 0], ["Ag", "16e", 0.6257, 0.6257, 0.6257], ["Bi", "4c", 0.25, 0.25, 0.25]], "relaxed_in": "r²SCAN", "starting_structure": "a calculated one from the Alexandria database"}, "values": {"mean_charges_e": {"Mg": 1.49, "Ag": -0.32, "Bi": -0.22}, "mean_basin_volumes_Å3": {"Mg": 8.5, "Ag": 20.9, "Bi": 30.6}}, "ground_state": {"method": "r²SCAN", "program": "our DFT code", "energy_above_hull_meV_per_atom": 85, "magnetic_order": "none"}, "run_times": {"this_property": ["Our DFT code, r²SCAN single point with Bader charges (6 atoms, 9×9×9 k-mesh): 18 s on 4 vCPUs (Intel Xeon)."]}}